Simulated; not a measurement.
{"formula": "AgGaO2", "space_group": "R-3m", "property": "the elastic constants, and the bulk, shear and Young's moduli", "method": {"name": "small strains, starting from the crystal as relaxed in vdW-DF3-opt2", "program": "VASP 6.6.1", "run_in": "vdW-DF3-opt2", "as_run": ["VASP strained the relaxed crystal, in vdW-DF3-opt2."], "in_general": "The cell is strained slightly along each independent direction, its atoms are relaxed, and the elastic constants are read from the stresses, in the ground state's own method and magnetic order. The moduli are Hill's means for a dense polycrystal at 0 K. They say how a perfect crystal gives at first, and nothing of when it yields or breaks. Our DFT code, VASP or ABINIT gives the forces and stresses, and our own scripts fit the constants to them. Outside our DFT code they also relax the atoms, and they correct VASP's stress for its cutoff."}, "notes": ["VASP strained the relaxed crystal, in vdW-DF3-opt2."], "caution": "Some of these results are doubtful; see the notes after them.", "structure": {"cell": {"a": 3.007, "c": 18.659}, "sites": [["Ag", "3a", 0, 0, 0], ["Ga", "3b", 0, 0, 0.5], ["O", "6c", 0, 0, 0.1125]], "relaxed_in": "vdW-DF3-opt2", "starting_structure": "a calculated one from the Open Quantum Materials Database"}, "values": {"bulk_modulus_in_GPa": 148, "shear_modulus_in_GPa": 48, "Young's_modulus_in_GPa": 129}, "notes_on_the_results": {"notes": ["Elastic constants in GPa (atoms relaxed under strains of about 1%, x along a and y in the plane of a and b): C₁₁ = 236, C₁₂ = 85.4, C₁₃ = 75.8, C₃₃ = 416, C₄₄ = 15.5, C₁₄ = 2.9.", "A polycrystal, by Hill's mean: bulk modulus 148 GPa, shear modulus 47.6 GPa, Young's modulus 129 GPa, Poisson's ratio 0.35. The crystal is so anisotropic that the mean is only a rough guide, since Reuss's and Voigt's bounds put the shear modulus between 30.4 and 64.7 GPa."]}, "run_times": {"this_calculation": ["The learned potential PET-OMat, finite-difference Hessian to precondition DFT's relaxation, 4 runs (4 atoms): 12 to 13 s each on 4 vCPUs (AMD EPYC), summing to 51 s.", "VASP, vdW-DF3-opt2 relaxation in a fixed cell for the elastic constants, 4 runs (4 atoms, 1,323 k-points): from 2.6 min (2 steps) to 3.2 min (3 steps) on 16 vCPUs, summing to 11 min.", "Together these used 3.1 vCPU-hours."]}}